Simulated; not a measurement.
{"formula": "Sr2VN3", "space_group": "C2/c", "property": "band gap under pressure", "method": {"name": "r²SCAN, from cells of slightly less and more volume with the shape and atoms relaxed, at 0 K", "program": "dft", "known_error": "In our tests of r²SCAN on nine mostly stiff crystals without moments, the gap's dE/d ln V was on average 1.0 eV from the measured one and its dE/dP 7 meV per GPa, though a soft crystal's error per GPa can be many times that."}, "notes": ["The remaining notes are on the crystal's structure and ground state.", "The gap in r²SCAN is typically 20 to 30% too narrow, by our tests."], "caution": "Some of these results are doubtful; see the notes after them.", "values": {"gap_slope_with_pressure_meV_per_GPa": 45.1, "gap_slope_with_log_volume_eV": -3.81, "least_direct_gap_slope_with_log_volume_eV": null, "hydrostatic_bulk_modulus_GPa": 84.4}, "structure": {"cell": {"a": 5.703, "b": 10.987, "c": 12.296, "beta": 90.75}, "sites": [["Sr", "8f", 0.2456, 0.1109, 0.4228], ["Sr", "8f", 0.2464, 0.1973, 0.8539], ["V", "8f", 0.2449, 0.4978, 0.3359], ["N", "4e", 0, 0.0237, 0.25], ["N", "4e", 0, 0.5516, 0.25], ["N", "8f", 0.2239, 0.3399, 0.3666], ["N", "8f", 0.2394, 0.0894, 0.0467]], "relaxed_in": "r²SCAN", "starting_structure": "a calculated one from the Materials Project"}, "ground_state": {"method": "r²SCAN", "program": "dft", "energy_above_hull_meV_per_atom": 0, "band_gap_eV": 1.87, "magnetic_order": "none"}, "notes_on_the_results": {"notes": ["With 2% less and more volume (steps of 0.02 in ln V), and the shape and atoms relaxed, the pressure changes by +1.75 and −1.63 GPa, which is a bulk modulus of 84.4 GPa. Each 1% of volume changes a by 0.35%, b by 0.40% and c by 0.25%, and the angles too.", "The r²SCAN gap changes by +77 meV when squeezed and by −75 meV when stretched, so dE/d ln V is −3.81 eV and dE/dP is 45.1 meV per GPa.", "The least direct gap changes by +77 meV when squeezed and by −85 meV when stretched. Those make no single slope. The squeezed side alone gives a dE/d ln V of −3.83 eV and the stretched side −4.25, and neither counts as a result.", "Its elastic constants didn't settle whether the structure is mechanically stable, and these results are for it with its symmetry kept."]}, "run_times": {"this_property": ["r²SCAN relaxation in a fixed cell, 9 runs (24 atoms, 120 k-points): from 26 s to 60 s (both of those: 4 steps) on 16 vCPUs, summing to 5.8 min.", "r²SCAN single point with band energies, 3 runs (24 atoms): from 7 s (24 k-points, bands at 30 k-points) to 11 s (30 k-points, bands at 41 k-points) on 16 vCPUs (AMD EPYC), summing to 28 s.", "Together these used 1.7 vCPU-hours."]}}